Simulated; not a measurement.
{"formula": "Sr2ZnBiP", "space_group": "P2_1/m", "property": "point defect", "of": {"defect": "Dy on Sr's site", "site": ["Sr", "2e", 0.2259, 0.25, 0.9733]}, "method": {"name": "HSE06 supercell at one k-point, with the atoms held where r²SCAN+rVV10 left them after a search in PBEsol, and corrected for its size, with the 4f electrons of Dy held in the core, as many as Dy³⁺ has", "program": "VASP 6.6.1, with our DFT code for the band gap and the permittivities, and pydefect 0.10.1 for the correction", "known_error": "This sort of defect wasn't checked systematically, but donors' levels deeper than 0.1 eV were 0.3 eV from measured ones on average, and anion vacancies' 0.5 eV; any level at which the 4f shell of Dy gains or loses an electron is missing, and so is any charge that needs one."}, "notes": ["Charges from +1 to −1 were calculated, in a supercell of 50 atoms whose images lie 11.2 Å apart. There, at one mean-value k-point, away from Γ, VASP relaxed eleven defect structures with PBEsol, and then, with r²SCAN+rVV10, the best at each charge that the defect held. A relaxation stops, often at its first step in the second functional, once it is predicted to gain under 4 meV more in the first or 8 meV in the second, and that gain is counted. One that runs out of steps may have up to 50 meV left. The size correction (after Kumagai and Oba) uses a static permittivity of 13 to 20 by axis. Of two sites it is on the one that is lowest at a charge of +1, by 0.34 eV in PBEsol. Its other charges were started only there, and on another site its levels may differ.", "Only the nearest neighbours are listed, so longer bonds may be left out.", "The remaining notes are on the crystal's structure and ground state.", "Without spin–orbit coupling, the gap in r²SCAN+rVV10 of a compound of Pb, Bi or Po can be far wider than the real one, as it is in PbTe and Bi₂Te₃.", "With spin–orbit coupling a gap in r²SCAN+rVV10 is usually too narrow, so it needn't be nearer the real one than the gap without."], "caution": "Some of these results are doubtful; see the notes after them.", "structure": {"cell": {"a": 7.585, "b": 4.484, "c": 9.378, "beta": 106.74}, "sites": [["Sr", "2e", 0.1946, 0.25, 0.3932], ["Sr", "2e", 0.2259, 0.25, 0.9733], ["Zn", "2e", 0.5191, 0.25, 0.74], ["Bi", "2e", 0.6938, 0.25, 0.3014], ["P", "2e", 0.8286, 0.25, 0.8235]], "relaxed_in": "r²SCAN+rVV10", "starting_structure": "a calculated one from the Alexandria database"}, "values": {"host_band_gap_eV": 0.84, "stable_charges": [1, 0], "transition_levels": [{"charges": "+1/0", "above_valence_band_eV": null, "below_conduction_band_eV": null}]}, "ground_state": {"method": "r²SCAN+rVV10", "program": "our DFT code", "energy_above_hull_meV_per_atom": 3, "magnetic_order": "none"}, "notes_on_the_results": {"notes": ["VASP then ran HSE06 on three of the defect's structures and on the perfect cell, with the atoms held. Those are the states that were stable in r²SCAN or might become so, and the hybrid hasn't tested any other charge. The valence-band top is the perfect cell's highest level, moved by r²SCAN's step from its k-point to the true top, and the gap of 0.8 eV is HSE06's by our DFT code. These values leave out spin–orbit coupling, which narrows the ground state's gap by 0.14 eV.", "A carrier is widely spread in the hybrid. In so small a cell its exchange with itself and the size correction then make its level too deep, so that isn't settled.", "A charge of −1 isn't counted, since its last carriers are probably the band's own, which only so small a cell holds near the defect.", "As the Fermi level rises through the gap, the defect's charge seems to go from +1 to 0, then −1. (+1/0) isn't settled, and came out 0.63 eV above the valence-band top and 0.20 eV below the conduction-band bottom. (0/−1) isn't settled, and came out 0.83 eV above the valence-band top and 0.00 eV below the conduction-band bottom.", "Counting from the valence-band top, the study from r²SCAN+rVV10's energies, in the same gap, has (+1/0) at 0.67 eV.", "At a charge of +1, it has 3 P at 2.66 to 2.78 Å, 3 Bi at 3.54 to 4.13 Å and 1 Zn at 3.61 Å, where Sr had 3 P at 2.94 to 3.05 Å, 1 Zn at 3.54 Å and 3 Bi at 3.60 to 3.97 Å. At a charge of 0, with one unpaired electron, it has 3 P at 2.67 to 2.79 Å, 1 Zn at 3.52 Å and 3 Bi at 3.54 to 4.14 Å, where Sr had 3 P at 2.94 to 3.05 Å, 1 Zn at 3.54 Å and 3 Bi at 3.60 to 3.97 Å. At a charge of −1, it has 3 P at 2.68 to 2.79 Å, 1 Zn at 3.43 Å and 3 Bi at 3.56 to 4.14 Å, where Sr had 3 P at 2.94 to 3.05 Å, 1 Zn at 3.54 Å and 3 Bi at 3.60 to 3.97 Å.", "At a charge of 0 and −1 a carrier has a wide orbital, which in so small a cell gains up to 0.09 eV too much by exchange with itself, so it may be bound that much less.", "The 4f electrons of Dy are held in the core, so any band edge, level or trapping that they would bring is left out. At a charge of −1 the extra electrons spread widely from each of the search's usual starting structures that settled in PBEsol, whose conduction band lies too low. So four distorted starting structures were relaxed again at a k-point where that band lies 0.33 eV higher. None gave a settled structure with those electrons localised in the gap. A DX centre isn't ruled out."]}, "run_times": {"this_property": ["Our DFT code, r²SCAN single point, 2 runs (10 atoms): 10 s (36 k-points) and 22 s (120 k-points) on 4 vCPUs (AMD EPYC).", "Our DFT code, r²SCAN single point with band energies (10 atoms, 72 k-points, bands at 134 k-points): 13 s on 16 vCPUs (AMD EPYC).", "Our DFT code, r²SCAN single point with band energies, 2 runs (10 atoms, 72 k-points): 16 s (bands at 16 k-points) and 16 s (bands at 15 k-points) on 4 vCPUs (AMD EPYC).", "Our DFT code, HSE06 single point with band energies (10 atoms, 50 k-points, bands at 1 k-point): 1.7 min on 16 vCPUs (AMD EPYC).", "Our DFT code, r²SCAN single point with band energies (10 atoms, 72 k-points, bands at 4 k-points): 19 s on 4 vCPUs (Intel Xeon).", "Our DFT code, r²SCAN DFPT Γ-point phonons, permittivity and Born charges with their ground state (10 atoms, 120 k-points, further k-points of its own for the field's response): 1.9 min on 16 vCPUs (AMD EPYC).", "pydefect, finite-size charge corrections, 13 runs: 2 s each on 4 vCPUs, summing to 26 s.", "Its runs, timed or not, include those on the perfect crystal, and the semilocal search for the defect's structures."]}}